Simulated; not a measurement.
{"formula": "MgGa2Br8", "space_group": "C2/m", "property": "electric field gradients and quadrupole couplings", "method": {"name": "r²SCAN+rVV10", "program": "dft", "known_error": "In our tests on 74 crystals, 83 quadrupole couplings of various elements lay typically 10% from the measured ones, and within 25% four times in five, though small ones can be far off."}, "notes": ["The gradients are for atoms at rest. Vzz is the tensor's principal value of largest size. A coupling is the size of eQVzz/h, for the isotope's tabulated quadrupole moment Q (Stone, IAEA, INDC(NDS)-0833, 2021). A site's number counts its element's sites in the structure's order.", "The remaining notes are on the crystal's structure and ground state.", "The gap of a halide in r²SCAN+rVV10 is typically 25 to 35% too narrow, by our tests."], "caution": "The crystal's structure or ground state is in some doubt; see the notes after the results.", "structure": {"cell": {"a": 13.319, "b": 8.052, "c": 6.292, "beta": 92.79}, "sites": [["Mg", "2a", 0, 0, 0], ["Ga", "4i", 0.1775, 0, 0.6222], ["Br", "4i", 0.1741, 0, 0.2485], ["Br", "4i", 0.3426, 0, 0.7392], ["Br", "8j", 0.0852, 0.2255, 0.758]], "relaxed_in": "r²SCAN+rVV10", "starting_structure": "a calculated one from the Alexandria database"}, "values": {"sites": {"Mg": {"Vzz_1e21_V_per_m2": 0.64, "asymmetry": 0.29, "isotope": "25Mg", "quadrupole_coupling_size_MHz": 3.07, "highest_NQR_line_MHz": 0.905}, "Ga": {"Vzz_1e21_V_per_m2": -3.93, "asymmetry": 0.64, "isotope": "69Ga", "quadrupole_coupling_size_MHz": 16.3, "highest_NQR_line_MHz": 8.67}, "Br1": {"Vzz_1e21_V_per_m2": 38.3, "asymmetry": 0.35, "Vzz_axis": "towards a neighbouring Ga", "isotope": "79Br", "quadrupole_coupling_size_MHz": 286, "highest_NQR_line_MHz": 146}, "Br2": {"Vzz_1e21_V_per_m2": 45.8, "asymmetry": 0.03, "Vzz_axis": "towards a neighbouring Ga", "isotope": "79Br", "quadrupole_coupling_size_MHz": 342, "highest_NQR_line_MHz": 171}, "Br3": {"Vzz_1e21_V_per_m2": 32.6, "asymmetry": 0.68, "Vzz_axis": "towards a neighbouring Ga", "isotope": "79Br", "quadrupole_coupling_size_MHz": 243, "highest_NQR_line_MHz": 131}}}, "ground_state": {"method": "r²SCAN+rVV10", "program": "dft", "energy_above_hull_meV_per_atom": 7, "magnetic_order": "none"}, "notes_on_the_results": {"notes": ["By Löwdin's projections, Br1's p orbital along the axis of Vzz holds 1.57 electrons, and the two across it 1.91 each on average; Br2's p orbital along the axis of Vzz holds 1.52 electrons, and the two across it 1.91 each on average; Br3's p orbital along the axis of Vzz holds 1.59 electrons, and the two across it 1.90 each on average. These counts move charge from anions to cations, so they compare only between sites with like neighbours, and to about 0.03 electron. In our tests such counts followed large changes of a gradient, but not always those of about 10%.", "The remaining notes are on the crystal's structure and ground state.", "The crystal's relaxation moved far from the starting structure.", "The crystal lies 7 meV per atom above another structure of this formula, one built by analogy with a form of MgAl₂Cl₈, in space group C2/c."]}, "run_times": {"this_property": ["r²SCAN+rVV10 single point with electric field gradients (11 atoms, 120 k-points): 12 s on 16 vCPUs (Intel Xeon).", "r²SCAN+rVV10 single point (11 atoms, 120 k-points): 6 s on 16 vCPUs (AMD EPYC).", "Together these used 4.8 vCPU-minutes."]}}